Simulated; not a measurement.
{"formula": "In4As3P", "space_group": "P-43m", "property": "band gap", "method": {"name": "HSE06, without phonons or spin–orbit coupling, but for the values that name the coupling", "program": "dft"}, "notes": ["In our tests on 16 gaps under 4 eV, HSE06 with the coupling was 0.2 eV narrower than measured on average, and it can be 1 eV narrower in an ionic crystal."], "values": {"band_gap_eV": 0.66, "gap_type": "direct", "valence_top_at": "Γ", "conduction_bottom_at": "Γ", "least_direct_gap_eV": 0.66, "band_gap_with_spin_orbit_eV": 0.58}, "structure": {"cell": {"a": 6.032}, "sites": [["In", "4e", 0.246, 0.246, 0.246], ["As", "3c", 0, 0.5, 0.5], ["P", "1a", 0, 0, 0]], "relaxed_in": "r²SCAN+rVV10", "starting_structure": "an ordered model of a disordered alloy, made by putting other elements into a structure from the Materials Project or the Crystallography Open Database and relaxing it with the learned potential PET-OMat"}, "ground_state": {"method": "r²SCAN+rVV10", "program": "dft", "energy_above_hull_meV_per_atom": 3, "band_gap_eV": 0.35, "magnetic_order": "none"}, "notes_on_the_results": {"notes": ["The gap with spin–orbit coupling is HSE06's, less the 0.08 eV that the coupling takes from the gap in r²SCAN on this structure."], "on_the_method": {"known_error": "In our tests on 27 semiconductors to which it gave under 1 eV, HSE06 missed the measured gap by 0.2 eV on average."}}, "run_times": {"this_property": ["HSE06 single point with band energies (8 atoms, 5×5×5 k-mesh, bands at 2 k-points): 32 s on 16 vCPUs (AMD EPYC).", "r²SCAN single point, 2 runs (8 atoms): 6 s (54 k-points) and 9 s (256 k-points) on 4 vCPUs (AMD EPYC).", "r²SCAN single point with band energies, 3 runs (8 atoms, 5×5×5 k-mesh): from 6 s (bands at 2 k-points) to 11 s (bands at 36 k-points) on 4 vCPUs (AMD EPYC), summing to 26 s.", "r²SCAN+SOC single point with band energies (8 atoms, 5×5×5 k-mesh, with a search for the band edges over many further k-points): 20 s on 16 vCPUs (AMD EPYC).", "Together these used 17 vCPU-minutes.", "Of these, the runs added for a study of the band edges with spin–orbit coupling (methods run: r²SCAN, r²SCAN+SOC) used 8.1 vCPU-minutes.", "A calculation may also rest on runs that weren't added for it."]}}